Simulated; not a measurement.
{"formula": "Pd9CuAg2", "space_group": "P4/mmm", "property": "Bader charges", "method": {"name": "r²SCAN, with Bader's analysis of the density", "program": "our DFT code", "known_error": "In our tests on over 100 crystals, our DFT code's and VASP's mean charges of an element differed by 0.01 e in the median, and by about 0.3 e at most, in perchlorates, where our DFT code's match a calculation with all the electrons."}, "notes": ["A Bader charge is not an oxidation state: in a salt it's usually smaller, and in an alloy it also counts how the atoms share the space.", "Our own script averages the atoms' charges, and gives any maximum of the density on a bond between two like atoms of a non-metal or metalloid to those atoms.", "Electrons between the atoms, as in an electride, count as an atom's unless the density has a maximum there."], "caution": "The crystal's structure or ground state is in some doubt; see the notes after the results.", "values": {"mean_charges_e": {"Pd": -0.07, "Cu": 0.32, "Ag": 0.16}, "mean_basin_volumes_Å3": {"Pd": 15.5, "Cu": 11.2, "Ag": 14.8}}, "structure": {"cell": {"a": 3.923, "c": 11.7}, "sites": [["Pd", "1a", 0, 0, 0], ["Pd", "2e", 0, 0.5, 0.5], ["Pd", "2g", 0, 0, 0.3289], ["Pd", "4i", 0, 0.5, 0.1581], ["Cu", "1c", 0.5, 0.5, 0], ["Ag", "2h", 0.5, 0.5, 0.3293]], "relaxed_in": "r²SCAN", "starting_structure": "a calculated one from the Alexandria database"}, "ground_state": {"method": "r²SCAN", "program": "our DFT code", "energy_above_hull_meV_per_atom": 9, "magnetic_order": "ferromagnetic", "kind_of_order_is_decided_in_this_method": false}, "notes_on_the_results": {"notes": ["The remaining notes are on the crystal's structure and ground state.", "The magnetic order is undecided, since the lowest states are too close to rank with confidence. DFT often gives a metal weak moments that the real one lacks, so this one's may not be real."]}, "run_times": {"this_property": ["Our DFT code, r²SCAN single point with Bader charges (12 atoms, 486 k-points, spin-polarised): 42 s on 16 vCPUs (AMD EPYC)."]}}